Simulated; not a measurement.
{"property": "binding energies and charge levels of a defect pair", "host": "β-Ga₂O₃", "formula": "Ga2O3", "space_group": "C2/m", "defect": "Li on a site of Ga next to an interstitial Li", "symbol": "Li_Ga–Li_i", "method": "The defects' values and the gaps are calculated by DFT, and not measured. The main ones are the hybrid HSE06's, with PBE0's and r²SCAN's beside them where those were obtained. The program is the DFT code (and for some runs version 0.2.0), a plane-wave PAW code, at 420 eV, with one mean-value k-point in each supercell. In every functional the cell is held at r²SCAN's lattice, and the host's sites and the distances between them are r²SCAN's. At each charge r²SCAN relaxed many starts in the small cell (sites, bonds made or broken, spins and random moves), and the best of those in the main cell. HSE06 then relaxed the best few at the charges that might be stable, with further starts where a carrier might settle on one atom. PBE0, whose gap is wider, relaxed HSE06's lowest states again. Charged cells have Kumagai and Oba's correction (Phys. Rev. B 89, 195205), by our own code, with the static permittivity. Band edges are the perfect crystal's in the same functional, a hybrid's from a coarse mesh plus r²SCAN's change to a fine one, and they aren't shifted to the measured gap. As a check of the size, r²SCAN's lowest structures were relaxed again in the large cell. There is no spin–orbit coupling, dispersion term or vibrational energy. Each run's spin is collinear and fixed. Open shells with no net spin were tried only on dangling bonds in a covalent crystal, or where some moments had turned over by themselves. Holes on separate anions were mostly tried only with parallel spins, so their net spin is undecided.", "known_error": "Against 60 measured levels of pairs, most of them in Si and none a deep one in an oxide, this method's HSE06 missed by 0.09 eV on average and by at most 0.42, so close levels or spins may be in the wrong order, and 14 of the 60 came out metastable or at or beyond a band's edge. Against 18 measured binding energies HSE06 missed by 0.21 eV on average and by at most 0.74, nearly always binding too strongly. Other functionals' values weren't checked against measurements. Levels in wide-gap oxides and nitrides are probably less sure, since they move with the share of exact exchange. The large cell moved about 95% of r²SCAN's levels and bindings by 0.09 eV or less, though it tends to move a layered host's further. Searching 61 defects again, with three times the random moves, found a lower state in HSE06 for 5 of them, by 0.2 to 0.5 eV, and at 7 of 183 stable charges.", "definitions": "The two parts are nearest neighbours of their kinds of site, and an interstitial lies beside its partner or on an atom beside it. A binding energy is the separate parts' energy less the pair's, so it's positive where they attract. At a fixed charge the parts share it in the cheapest way that their counted states allow, which may leave a hole (h⁺) or an electron (e⁻) to the crystal. At a given Fermi level each has its own stable charge, and electrons come and go at that level. A neutral defect is the lowest of its neutral state and its charged ones with their carriers given to the crystal, at the band's edge or self-trapped. Each charge has the lowest sites, shape and spin that were found for it, so a level may join states on unlike sites. Levels are thermodynamic. Stable charges, structures and unlabelled values are HSE06's. A level at or just beyond an edge is of a localised state, and may lie inside the real gap, above all where HSE06's is too narrow. Another functional's values are for the same charges, from its own valence band, and may lie outside its own gap. They're left out where no such state was obtained in it, or its lowest isn't counted. A state isn't counted if a carrier has over 30% of its weight spread on the far half of the atoms, so shallow, hydrogen-like levels are missing, and such a donor or acceptor shows as charged across the gap. Nor is one in which the host breaks down at an extreme charge, by joining its anions with more holes than the parts bring or by further atoms leaving their sites, though most that have a milder charge's shape do count, as do most pairs with v_O at +2. Such states weren't searched in full. A state's energy is its cell's less the perfect cell's, with its electrons exchanged at the valence band's top and no reservoir for its atoms. Its nearest atoms are in Å from its middle. An atom's moment is the spin in its share of the cell, which can be a neighbour's dangling bond's. A small v is a vacancy.", "notes_with_values_in_HSE06_unless_they_name_another_method": ["Some of these results are doubtful; see the notes after them."], "band_gap_eV": {"HSE06": 4.18, "PBE0": 4.9, "r2SCAN": 3.03}, "binding_energies": {"at_fixed_charge": [{"reaction": "Li_Ga(+1) + Li_i(+1) → Li_Ga–Li_i(+2)", "doubt": "Undecided, since in HSE06 it would move by +0.6 eV with the rearranged states that aren't counted.", "binding_eV": {"HSE06": 0.42, "PBE0": 0.42}}, {"reaction": "Li_Ga(0) + Li_i(+1) → Li_Ga–Li_i(+1)", "binding_eV": {"HSE06": 0.81, "PBE0": 0.81, "r2SCAN": 0.87, "r2SCAN_in_the_large_cell": 0.89}}, {"reaction": "Li_Ga(-1) + Li_i(+1) → Li_Ga–Li_i(0)", "binding_eV": {"HSE06": 1.17, "PBE0": 1.17, "r2SCAN": 1.29, "r2SCAN_in_the_large_cell": 1.29}}, {"reaction": "Li_Ga(-2) + Li_i(+1) → Li_Ga–Li_i(-1)", "binding_eV": {"HSE06": 1.77, "PBE0": 1.77, "r2SCAN": 1.75, "r2SCAN_in_the_large_cell": 1.76}}], "by_fermi_level_in_HSE06": [{"fermi_level": "the host's own trapped hole's", "reaction": "Li_Ga(+1) + Li_i(+1) → Li_Ga–Li_i(+2)", "binding_eV": {"HSE06": 0.42}}, {"fermi_level": "mid-gap", "reaction": "Li_Ga(-2) + Li_i(+1) → Li_Ga–Li_i(-1)", "binding_eV": {"HSE06": 1.77}}, {"fermi_level": "the conduction band's bottom", "reaction": "Li_Ga(-2) + Li_i(+1) → Li_Ga–Li_i(-1)", "binding_eV": {"HSE06": 1.77}}], "between_neutral_defects_in_HSE06": {"binding_eV": {"HSE06": 4.01}, "with_their_carriers_in_the_crystal": ["Li_i(+1)"]}}, "stable_charges_in_HSE06": [2, 1, 0, -1], "charge_transition_levels": [{"transition": "(+2/+1)", "above_valence_band_eV": {"HSE06": 0.66, "PBE0": 1.05}, "below_conduction_band_in_HSE06_eV": 3.53}, {"transition": "(+1/0)", "above_valence_band_eV": {"HSE06": 0.99, "PBE0": 1.37, "r2SCAN": 0.19, "r2SCAN_in_the_large_cell": 0.22}, "below_conduction_band_in_HSE06_eV": 3.2}, {"transition": "(0/-1)", "above_valence_band_eV": {"HSE06": 1.01, "PBE0": 1.39, "r2SCAN": 0.37, "r2SCAN_in_the_large_cell": 0.38}, "below_conduction_band_in_HSE06_eV": 3.17}], "parts_alone": {"Li_Ga": {"stable_charges_in_HSE06": [1, 0, -1, -2], "charge_transition_levels": [{"transition": "(+1/0)", "above_valence_band_eV": {"HSE06": 1.05, "PBE0": 1.44, "r2SCAN": 0.24, "r2SCAN_in_the_large_cell": 0.26}, "below_conduction_band_in_HSE06_eV": 3.13}, {"transition": "(0/-1)", "above_valence_band_eV": {"HSE06": 1.34, "PBE0": 1.73, "r2SCAN": 0.61, "r2SCAN_in_the_large_cell": 0.62}, "below_conduction_band_in_HSE06_eV": 2.84}, {"transition": "(-1/-2)", "above_valence_band_eV": {"HSE06": 1.61, "PBE0": 2.0, "r2SCAN": 0.84, "r2SCAN_in_the_large_cell": 0.84}, "below_conduction_band_in_HSE06_eV": 2.57}]}, "Li_i": {"stable_charges_in_HSE06": [1], "charge_transition_levels": []}}, "states": [{"method": "HSE06", "charge": 2, "stable_for_fermi_levels_eV": [0.0, 0.66], "net_spin_μB": 1, "structure": "One Li lies 0.30 Å from a 4-fold site of Ga, with 4 O at 1.83 to 2.05 Å and 1 Li at 2.12 Å. One Li lies between the sites, with 4 O at 1.74 to 1.97 Å, 1 Li at 2.12 Å and 1 Ga at 2.26 Å. Those two atoms are 2.12 Å apart. Of the host's other atoms, these have drawn together: O–O from 2.81 to 1.46 Å. Its largest moments, in μB, are 0.78 on O.", "energy_eV": {"HSE06": 3373.301}, "of_which_Kumagai_Oba_correction_eV": 0.44, "nearest_atoms": ["Li 0.98 0.01 0.42", "Li -0.98 -0.01 -0.42", "O 0.42 -0.02 -1.46", "O 1.76 -1.61 0.73", "O -2.20 -1.47 -0.30", "O 1.65 1.59 1.27", "O -2.22 1.45 -0.28", "O -0.74 0.01 1.54", "Ga -2.71 -0.02 1.04", "O 1.33 1.54 2.69"], "next_state_found": {"method": "HSE06", "higher_by_eV": {"HSE06": 0.19}, "net_spin_μB": 3, "structure": "One Li lies between the sites, with 5 O at 1.83 to 2.22 Å, 1 Li at 2.44 Å and 1 Ga at 2.50 Å. One Li lies between the sites, with 4 O at 1.79 to 1.99 Å, 1 Ga at 2.30 Å and 1 Li at 2.44 Å. A 4-fold site of Ga is empty, 1.21 Å from the Li and 1.54 Å from the Li. Those two atoms are 2.44 Å apart. Its largest moments, in μB, are 0.90 on O, 0.83 on O, 0.83 on O, 0.13 on O and 0.13 on O."}}, {"method": "HSE06", "charge": 1, "stable_for_fermi_levels_eV": [0.66, 0.99], "net_spin_μB": 2, "structure": "One Li lies between the sites, with 4 O at 1.84 to 2.13 Å and 1 Li at 2.38 Å. One Li lies between the sites, with 4 O at 1.75 to 2.03 Å, 1 Ga at 2.30 Å and 1 Li at 2.38 Å. A 4-fold site of Ga is empty, 1.02 Å from the Li and 1.55 Å from the Li. Those two atoms are 2.38 Å apart. Its largest moments, in μB, are 0.77 on O and 0.76 on O.", "energy_eV": {"HSE06": 3373.959}, "of_which_Kumagai_Oba_correction_eV": 0.062, "nearest_atoms": ["Li -1.09 -0.01 0.15", "Li 1.28 0.00 0.17", "O 0.15 0.00 1.50", "O 1.30 0.00 -1.68", "O -1.21 1.60 -0.77", "O -1.21 -1.61 -0.79", "O 2.69 -1.45 0.22", "O 2.69 1.46 0.23", "O -3.23 0.00 0.20", "Ga 3.19 0.00 -1.11", "Ga -3.01 0.00 2.04"], "next_state_found": {"method": "HSE06", "higher_by_eV": {"HSE06": 0.05}, "net_spin_μB": 2, "structure": "One Li lies between the sites, with 5 O at 1.81 to 2.27 Å, 1 Li at 2.24 Å and 1 Ga at 2.46 Å. One Li lies between the sites, with 4 O at 1.83 to 2.19 Å, 1 Li at 2.24 Å and 2 Ga at 2.57 Å. A 4-fold site of Ga is empty, 1.29 Å from the Li and 1.33 Å from the Li. Those two atoms are 2.24 Å apart. Its largest moments, in μB, are 0.90 on O, 0.83 on O and 0.12 on O."}}, {"method": "HSE06", "charge": 0, "stable_for_fermi_levels_eV": [0.99, 1.01], "net_spin_μB": 1, "structure": "One Li lies between the sites, with 4 O at 1.79 to 2.10 Å, 1 Li at 2.24 Å and 1 Ga at 2.54 Å. One Li lies between the sites, with 3 O at 1.79 to 1.95 Å, 1 Li at 2.24 Å and 1 Ga at 2.48 Å. A 4-fold site of Ga is empty, 1.19 Å from the Li and 1.30 Å from the Li. Those two atoms are 2.24 Å apart. Its largest moments, in μB, are 0.80 on O.", "energy_eV": {"HSE06": 3374.947}, "of_which_Kumagai_Oba_correction_eV": 0, "nearest_atoms": ["Li -1.06 -0.19 0.31", "Li 1.09 0.39 0.00", "O -1.05 1.34 -0.62", "O 0.36 -0.18 1.53", "O 1.44 -0.20 -1.70", "O -1.06 -1.79 -0.70", "O 2.80 1.28 0.24", "O -3.15 -0.22 0.24", "Ga 3.27 -0.23 -1.02", "Ga -2.89 -0.20 2.07", "O -1.83 -1.70 2.23", "O -1.87 1.31 2.31", "Ga -2.89 1.36 -0.94"]}, {"method": "HSE06", "charge": -1, "stable_for_fermi_levels_eV": [1.01, 4.18], "net_spin_μB": 0, "structure": "One Li lies between the sites, with 4 O at 1.80 to 1.99 Å, 1 Li at 2.16 Å and 1 Ga at 2.34 Å. One Li lies 0.49 Å from a 6-fold site of Ga, with 6 O at 1.82 to 2.37 Å and 1 Li at 2.16 Å. Those two atoms are 2.16 Å apart.", "energy_eV": {"HSE06": 3375.961}, "of_which_Kumagai_Oba_correction_eV": 0.215, "nearest_atoms": ["Li -0.78 0.00 0.75", "Li 0.78 0.00 -0.75", "O 0.05 -1.59 0.84", "O 0.05 1.60 0.84", "O 2.45 0.00 -0.05", "O -2.36 0.00 1.87", "O 0.59 -1.62 -1.86", "O 0.58 1.62 -1.86", "O -1.57 0.00 -1.07", "Ga -3.02 0.00 0.09"], "next_state_found": {"method": "HSE06", "higher_by_eV": {"HSE06": 0.26}, "net_spin_μB": 0, "structure": "One Li lies 0.38 Å from a 4-fold site of Ga, with 4 O at 1.74 to 2.00 Å and 1 Li at 1.90 Å. One Li lies between the sites, with 6 O at 1.87 to 2.32 Å, 1 Li at 1.90 Å and 1 Ga at 2.29 Å. Those two atoms are 1.90 Å apart."}}], "search": {"charges_tried": [-3, -2, -1, 0, 1, 2], "r2SCAN_relaxations_in_the_small_cell": 428, "r2SCAN_relaxations_in_the_main_cell": 37, "HSE06_relaxations": 30}, "host_crystal": {"lattice": "relaxed in r²SCAN", "primitive_cell_Å": ["0.0000 3.0389 0.0000", "-1.3883 0.0000 5.6397", "6.1273 -1.5195 0.0024"], "atoms_Å": ["Ga 0.7000 0.0000 1.6630", "Ga 4.0390 1.5195 3.9792", "Ga 3.9246 0.0000 1.0480", "Ga 0.8144 1.5195 4.5941", "O 1.1667 0.0000 3.4363", "O 3.5723 1.5195 2.2059", "O 2.0360 0.0000 0.3591", "O 2.7030 1.5195 5.2830", "O 5.0319 0.0000 4.2674", "O -0.2929 1.5195 1.3748"], "static_permittivity_in_r2SCAN_xx_yy_zz": [10.2, 10.4, 12.2], "supercells": {"small": {"atoms": 80, "nearest_image_Å": 9.5}, "main": {"atoms": 170, "nearest_image_Å": 12.6, "matrix": [[-2, -2, -1], [-4, 1, 0], [1, -1, -2]], "k_point": [0.23, -0.188, -0.083]}, "large": {"atoms": 340, "nearest_image_Å": 16.3}}}, "notes_on_the_results": {"notes_with_values_in_HSE06_unless_they_name_another_method": ["Li_Ga–Li_i(+2) has more bonds between the host's anions than at -1, so its further holes may be held by the rearranged host as much as by the defect.", "Li_Ga–Li_i(+2) has a state in which atoms of the host have joined or left their sites to take the further holes, which isn't counted. It would lie under the less positive charges for a Fermi level below 1.09 eV. The state that is given lies 0.60 eV above it.", "Li_Ga(+1) has another spin within 0.1 eV, so its spin is undecided.", "Li_Ga(+2) has a state in which atoms of the host have joined or left their sites to take the further holes, which isn't counted. It would lie under the less positive charges for a Fermi level below 1.05 eV.", "In HSE06 the host traps a hole by itself, 0.24 eV from the band's edge, so a further one that a defect holds no more than 0.05 eV deeper isn't counted."]}, "run_times": ["search of many r²SCAN relaxations, four at a time, in the small cell, 10 runs (80 to 81 atoms): 741 to 2,853 s each on 16 vCPUs (AMD EPYC).", "r²SCAN relaxation, in the main cell, 38 runs: 52 to 404 s each on 8 vCPUs (AMD EPYC, Intel Xeon).", "HSE06 band edges, in the primitive cell (10 atoms): 16 s on 32 vCPUs (AMD EPYC).", "r²SCAN band edges, in the primitive cell, 2 runs (10 atoms): 4 to 44 s each on 32 vCPUs (AMD EPYC).", "HSE06 relaxation, in the main cell, 31 runs: 6 to 29 s each on one H100.", "r²SCAN relaxation, in the large cell: 58 s on 32 vCPUs (AMD EPYC).", "r²SCAN relaxation, in the large cell, 4 runs: 6 to 15 s each on one H100.", "PBE0 relaxation, in the main cell, 5 runs: 6 to 16 s each on one H100.", "PBE0 band edges, in the primitive cell (10 atoms): 13 s on 32 vCPUs (AMD EPYC)."]}